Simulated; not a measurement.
{"formula": "Fr2KInCl6", "space_group": "Fm-3m", "property": "band gap", "method": {"name": "HSE06, without phonons or spin–orbit coupling, but for the values that name the coupling", "program": "dft"}, "notes": ["The change that spin–orbit coupling makes to the gap is from HSE06 made self-consistent with it.", "The remaining notes are on the crystal's structure and ground state.", "Nearly all the compounds of Fr from which the hull is built are copies of like elements' compounds, so a missing competing phase is likelier than usual."], "values": {"band_gap_eV": 5.13, "gap_type": "direct", "valence_top_at": "Γ", "conduction_bottom_at": "Γ", "least_direct_gap_eV": 5.13, "band_gap_with_spin_orbit_eV": 5.1, "least_direct_gap_with_spin_orbit_eV": 5.1}, "structure": {"cell": {"a": 10.907}, "sites": [["Fr", "8c", 0.25, 0.25, 0.25], ["K", "4a", 0, 0, 0], ["In", "4b", 0.5, 0.5, 0.5], ["Cl", "24e", 0.2694, 0, 0]], "relaxed_in": "r²SCAN+rVV10", "starting_structure": "a guess, made by putting other elements into another crystal's structure, with its cell estimated from like compounds, by learned potentials and a fit to DFT's volumes"}, "ground_state": {"method": "r²SCAN+rVV10", "program": "dft", "energy_above_hull_meV_per_atom": 0, "band_gap_eV": 4.31, "band_gap_with_spin_orbit_eV": 4.29, "magnetic_order": "none"}, "notes_on_the_results": {"on_the_method": {"known_error": "In our tests on ten ionic halides to which it gave 4 to 6 eV, HSE06 was 1.1 to 2.6 eV narrower than the measured band gap."}}, "run_times": {"this_property": ["HSE06 single point with band energies (10 atoms, 16 k-points, bands at 2 k-points): 17 s on 16 vCPUs (Intel Xeon).", "HSE06 single point (10 atoms, 16 k-points): 7 s on 16 vCPUs (Intel Xeon).", "HSE06+SOC single point (10 atoms, 16 k-points): 94 s on 32 vCPUs (Intel Xeon).", "Together these used 57 vCPU-minutes."]}}